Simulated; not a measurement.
{"film": "amorphous In–Ga–Zn oxide (In:Ga:Zn = 1:3:2)", "defect": "one added H", "series": "Added H atoms in amorphous In–Ga–Zn oxide (In:Ga:Zn = 1:3:2), from site to site", "method": "Plane-wave PAW DFT in our DFT code, at the one k-point (¼, ¼, ¼) and at the film's own fixed lattice. r²SCAN found the structures, with the middle of a smooth cutoff at 330 eV in the searches and then at 540 eV. HSE06, DD-PBE0 and HISS are single points at those structures, at 510 eV. DD-PBE0 has 1/ε∞ = 0.294 of exact exchange, by the film's calculated ε∞, and HISS is a double range-separated hybrid. An even number of electrons was relaxed without spin, and then tested for a lower magnetic state in r²SCAN, but in the hybrids only at saddles with a narrow gap. \"HSE06, relaxed\" is no single point, but has each structure converged again in HSE06. At each charge DFT relaxed starting structures about the site, and for a full shell that stayed there a learned potential proposed more. The lowest form at the site was taken, which needn't be the lowest in the cell. Where hops were searched, it then settled, step by step, into any lower minimum that it reaches with its electrons kept, either over less than 0.2 eV or, if that minimum is no hop away, by a way no higher than its lowest hop. Values are for the settled form unless they say otherwise. H was searched throughout one sphere, of radius 3.5 Å about an O, so its forms lie at different places. At +1 it's a hydroxyl. At −1 it was searched as H⁻ on metal, and separately as a hydroxyl beside two electrons that metals trap within 4.2 Å of the H, and a level takes the lower of those in each method unless it says otherwise. That second search mostly began by drawing two metals together as the O between them made way. It had no learned potential, hops or settling, so how fast its form arises is unknown, and charge 0 wasn't started from it. A hop moves an O or H by over 1.5 Å to another site, or changes what an H is bonded to. It keeps any trapped electrons at every minimum and saddle on its way, and in r²SCAN has a barrier back of at least 0.15 eV. Its barrier is r²SCAN's highest saddle over the start, with no zero-point energy or correction for images. Where it has several, those within 0.1 eV of that one were tested too, and some lower ones, as where its prefactor is large. Its rate adds the waiting time over any of them that lengthens the wait by a quarter or more in some method. An untested one may still be the slowest. A rate is along that one way, and counts no time in any minimum but the start. A hop's end may fall further. A single hop may be undone, so these aren't the activation energies of diffusion. Climbing-image nudged elastic bands (NEBs) ran towards the likeliest neighbouring minima. A saddle was sought at each hump, and any that converged was relaxed down both sides, until saddles, or NEBs with no hump, joined the two ends, or a few rounds had run. The lowest hops found are given, with each sort of end in turn. Rates are from harmonic transition-state theory with quantum modes and no thermal expansion, times Skodje and Truhlar's tunnelling factor for a parabolic barrier. A prefactor is one saddle's rate divided by exp(−barrier/kT), so it includes the zero-point energy, which the barrier leaves out. Every method's rate has r²SCAN's prefactor, in which any other mode within 15 cm⁻¹ of zero counts as 15. The modes are the whole cell's, at the lower cutoff. Structures and charges are r²SCAN's. In, Ga and Zn count as bonded to O within 2.65, 2.35 and 2.5 Å, and to H within 2.45, 2.2 and 2.25. A bond to O is broken or made if it passes that by 0.15 Å on both sides. Coordinates are in Å from the O, the vacant site, the H or the middle of two H.", "film's_making": "The film is modelled by 8 cubic, periodic and stoichiometric cells of 168 atoms, with no surface and no hydrogen of their own. A learned potential cooled each from a melt, at 10 K/ps from 1,900 to 700 K, at no pressure. r²SCAN relaxed the cells to zero pressure, though a cube keeps a shear stress of about 1 GPa, and aged them: it put a vacancy (neutral, and +2) or a proton at each O, or a hydride beside each metal atom, relaxed, undid that and relaxed again, and kept any form that was over 0.04 eV lower with no O–O or metal–metal bond. A wider search can still find lower ones. A sputtered or ALD film isn't made so, and its structure may differ.", "known_errors": "At 34 sites r²SCAN's search was repeated with twice the effort and another seed. Of their 50 lowest barriers, 37 stayed within 0.05 eV. The rest moved by a median of 24%, and three several-fold, mostly as the defect began in another form. At the full cutoff and with opposite finite differences, 12 hops' r²SCAN prefactors moved by 0.08 of a decade (root mean square; 20%), but the harmonic approximation itself wasn't tested. Converged again in cells eight times as large, in r²SCAN at the lower cutoff, 61 barriers moved by 0.10 eV (root mean square; 12% of their mean), and most where the defect rearranges the film widely. Nine more had saddles whose filled level lay over r²SCAN's conduction edge or within 0.3 eV of it, and at least four of those ionised. Even with their electrons kept at the defect, the nine fell by 25% on average (17% in HSE06 at those structures), and two by over 75%. At the same structures, 31 r²SCAN barriers differed in VASP by 0.05 eV (root mean square; 6%). Against the RPA at the same structures, 36 barriers of defects with H were on average 12% lower in r²SCAN, and 7 to 8% in HSE06 and DD-PBE0, while HISS's scattered by 12%. For 24 of bare vacancies, the root mean square difference was 5% in HSE06 and DD-PBE0, 10% in r²SCAN and 14% in HISS. ", "lab_check": "We found no measurement of single hops in a film, or of H⁻'s, so only H⁺'s long-range diffusion was tested. For H⁺ in crystalline In₂O₃, HSE06's diffusivity at 450 °C was 6 times the measured one, within our bar of 30 times, but its activation energy was 44% (0.21 eV) too high, which misses our bar of 25%. In amorphous InGaZnO₄, HSE06's diffusivity (a geometric mean of eight cells) was off from four measured ones by a factor of 12 (from the logarithms' root mean square), within the bar of 30, being about 12 times too low at 100 °C and 19 times too high at 400. Its activation energy was 54% (0.44 eV) over the slope through those four, which misses the bar of 25%, and the other methods' were 46 to 68% over. The search was widened after the first comparison, in which HSE06 had a factor of 14 and 61%. The four are from one study, by way of a later paper's figure, of films rich in H whose ratio we took to be 1:1:1, and don't lie on one line: deuterium's slope up to 200 °C is 0.89 eV, and H's from 300 °C is 1.29. In crystalline ZnO, where we set no bar as measured slopes disagree, HSE06's diffusivity at 300 °C was about 85 times two measured ones, which traps may lower. Models of films' anneals and transistors' drift that were built on like calculations have missed their tests against measurements.", "cell": {"atoms": "In12 Ga36 Zn24 O96", "side_Å": 12.78, "film's_density_g/cm³": 5.48}, "site": "cell 3, site 119, an O that was chosen at random, apart from its cell's others", "charges": [{"charge": "+1", "start": {"hydrogen_is": "a hydroxyl", "hydrogen": [{"nearest_O_Å": 0.991, "next_O_Å": 1.78, "between_those_O_Å": 2.74, "nearest_O's_metals": "Ga at 2.05 Å (5 O), In at 2.28 Å (5 O), In at 2.34 Å (6 O)", "Bader_charge_e": 0.61}]}, "search": "18 relaxations at neighbouring places, 21 NEBs and 22 saddles", "hops": [{"hop": "the proton moves to another O", "saddles_on_the_way": 1, "H_moves_Å": [1.82], "film's_change": {"furthest_move": "O by 1.01 Å", "move_over_0.5_Å": "5 O, 2 Ga and 1 Zn", "bonds_broken": "1 In–O and 2 Ga–O", "bonds_made": "1 Ga–O and 3 Zn–O"}, "saddle": {"its_unstable_mode_moves_most": "H", "hydrogen": [{"nearest_O_Å": 1.171, "next_O_Å": 1.22, "between_those_O_Å": 2.36, "nearest_O's_metals": "Ga at 1.90 Å (4 O), In at 2.16 Å (5 O), In at 2.27 Å (6 O)", "Bader_charge_e": 0.62}], "atoms_within_3.5_Å_of_the_moving_H_xyz": "H 0.00 0.00 0.00; O 0.35 0.60 -0.95; O 0.07 -0.64 1.04; In 2.20 -0.57 -0.36; Zn -2.14 0.15 1.39; In -0.32 -0.77 -2.48; Ga 0.57 2.48 -0.83; In 1.01 1.02 2.29; O -2.47 -1.41 0.28; Ga 0.50 -2.38 1.57; O -2.37 1.79 0.33; O 0.61 2.75 1.01; O 1.58 -1.77 -1.96; O 2.81 0.57 1.24; O -1.13 1.16 2.86; O -2.27 0.30 -2.41; O 2.19 -2.43 0.75", "imaginary_wavenumber_cm⁻¹": 549}, "end": {"hydrogen_is": "a hydroxyl", "hydrogen": [{"nearest_O_Å": 0.995, "next_O_Å": 1.58, "between_those_O_Å": 2.49, "nearest_O's_metals": "Ga at 1.86 Å (4 O), Zn at 2.34 Å (5 O), In at 2.34 Å (6 O)", "Bader_charge_e": 0.62}]}, "end_over_the_start_eV": {"r²SCAN": 0.27, "HSE06": 0.26, "DD-PBE0": 0.28, "HISS": 0.34}, "barrier_eV": {"r²SCAN": 0.46, "HSE06": 0.5, "DD-PBE0": 0.53, "HISS": 0.6, "HSE06, relaxed": 0.51}, "barrier's_range_across_methods": {"eV": 0.14, "percent_of_their_mean": 27}, "repeats": [{"method": "Exact exchange with RPA correlation in our DFT code, on r²SCAN's orbitals, with a screening cutoff of 200 eV and at the same k-point and structures. The program warns of so coarse a mesh, but in one InGaZnO₄ cell a 2×2×2 one moved a level and two barriers by under 0.01 eV (about 1% of a barrier).", "barrier_eV": 0.53}], "zero-point_change_eV": -0.15, "rates": {"100 °C": {"prefactor_THz": 770.0, "log10_of_the_rate_per_second": {"r²SCAN": 8.7, "HSE06": 8.2, "DD-PBE0": 7.8, "HISS": 6.8, "HSE06, relaxed": 8.0}, "range_in_decades": 1.9, "H's_rate_over_D's": 3.3}, "250 °C": {"prefactor_THz": 260.0, "log10_of_the_rate_per_second": {"r²SCAN": 10.0, "HSE06": 9.6, "DD-PBE0": 9.3, "HISS": 8.7, "HSE06, relaxed": 9.5}, "range_in_decades": 1.3, "H's_rate_over_D's": 2.4}, "400 °C": {"prefactor_THz": 140.0, "log10_of_the_rate_per_second": {"r²SCAN": 10.7, "HSE06": 10.4, "DD-PBE0": 10.2, "HISS": 9.7, "HSE06, relaxed": 10.3}, "range_in_decades": 1.0, "H's_rate_over_D's": 2.0}}, "notes": ["At the end, relaxing in HSE06 led to another structure, with a move of 0.5 Å, so that has no value."]}, {"hop": "the proton moves to another O", "saddles_on_the_way": 2, "at_the_highest": "H turns on its O", "H_moves_Å": [2.49], "film's_change": {"furthest_move": "Ga by 1.40 Å", "move_over_0.5_Å": "1 Ga, 1 Zn and 1 O", "bonds_broken": "3 Ga–O and 1 Zn–O", "bonds_made": "1 Ga–O and 3 Zn–O"}, "saddle": {"its_unstable_mode_moves_most": "H", "hydrogen": [{"nearest_O_Å": 0.969, "next_O_Å": 2.31, "between_those_O_Å": 2.87, "nearest_O's_metals": "Ga at 2.11 Å (5 O), In at 2.29 Å (5 O), In at 2.49 Å (6 O)", "Bader_charge_e": 0.54}], "atoms_within_3.5_Å_of_the_moving_H_xyz": "H 0.00 0.00 0.00; O 0.48 -0.45 0.71; Ga 1.13 1.51 1.13; O -0.36 2.26 0.30; In -0.16 -2.29 -0.50; O -2.07 -1.19 -0.45; O 2.31 1.12 -0.42; Zn -0.75 2.00 -1.52; O 0.66 -1.37 -2.19; Zn 1.99 0.10 -2.07; Ga -2.85 0.22 0.59; O 0.45 1.17 -2.78; O -2.21 0.27 2.28; O 0.84 1.37 2.97; In 2.19 -2.03 1.60", "imaginary_wavenumber_cm⁻¹": 354}, "end": {"hydrogen_is": "a hydroxyl", "hydrogen": [{"nearest_O_Å": 1.035, "next_O_Å": 1.44, "between_those_O_Å": 2.47, "nearest_O's_metals": "Ga at 1.93 Å (4 O), Zn at 1.98 Å (4 O), Zn at 1.99 Å (5 O)", "Bader_charge_e": 0.64}]}, "end_over_the_start_eV": {"r²SCAN": 0.33, "HSE06": 0.28, "DD-PBE0": 0.27, "HISS": 0.24, "HSE06, relaxed": 0.28}, "barrier_eV": {"r²SCAN": 0.75, "HSE06": 0.76, "DD-PBE0": 0.76, "HISS": 0.78, "HSE06, relaxed": 0.77}, "barrier's_range_across_methods": {"eV": 0.03, "percent_of_their_mean": 4}, "zero-point_change_eV": -0.04, "other_saddles_that_slow_it": [{"over_r²SCAN's_highest_eV": {"r²SCAN": -0.01, "HSE06": -0.08, "DD-PBE0": -0.11, "HISS": -0.2}, "imaginary_wavenumber_cm⁻¹": 110, "zero-point_change_eV": -0.01, "prefactor_THz": {"100 °C": 2.3, "250 °C": 1.8, "400 °C": 1.5}}], "rates": {"100 °C": {"prefactor_THz": 60.0, "log10_of_the_rate_per_second": {"r²SCAN": 2.3, "HSE06": 3.0, "DD-PBE0": 3.2, "HISS": 3.2, "HSE06, relaxed": 2.9}, "range_in_decades": 0.9, "H's_rate_over_D's": 1.7}, "250 °C": {"prefactor_THz": 56.0, "log10_of_the_rate_per_second": {"r²SCAN": 5.1, "HSE06": 5.6, "DD-PBE0": 5.8, "HISS": 6.1, "HSE06, relaxed": 5.5}, "range_in_decades": 1.0, "H's_rate_over_D's": 1.5}, "400 °C": {"prefactor_THz": 55.0, "log10_of_the_rate_per_second": {"r²SCAN": 6.6, "HSE06": 7.0, "DD-PBE0": 7.2, "HISS": 7.6, "HSE06, relaxed": 7.0}, "range_in_decades": 1.0, "H's_rate_over_D's": 1.4}}, "notes": ["Its rates, and H's over D's (in r²SCAN), count the other saddle given too, while the barrier and the prefactor beside them are those of r²SCAN's highest alone. A height over it is from single points at both saddles, as the search left them, with spin tested only at a narrow gap. Relaxed HSE06 takes HSE06's."]}, {"hop": "the proton moves to another O", "saddles_on_the_way": 1, "H_moves_Å": [1.93], "film's_change": {"furthest_move": "O by 0.66 Å", "move_over_0.5_Å": "2 O and 1 Zn", "bonds_broken": "1 Ga–O", "bonds_made": "1 Zn–O"}, "saddle": {"its_unstable_mode_moves_most": "H", "hydrogen": [{"nearest_O_Å": 1.208, "next_O_Å": 1.25, "between_those_O_Å": 2.45, "nearest_O's_metals": "Ga at 1.85 Å (4 O), Zn at 2.06 Å (5 O), Zn at 2.08 Å (4 O)", "Bader_charge_e": 0.6}], "atoms_within_3.5_Å_of_the_moving_H_xyz": "H 0.00 0.00 0.00; O -0.69 -0.67 0.73; O 0.61 0.84 -0.70; Ga -1.85 -0.83 -0.71; Ga 2.26 0.12 -0.06; Zn 0.06 0.39 2.33; O -2.11 0.95 -1.08; O 1.87 -1.70 -0.32; O 1.99 0.24 1.82; In -1.00 2.53 -0.16; Zn 0.53 1.02 -2.64; O -1.06 -2.23 -1.71; Zn -0.29 -2.43 1.77; O -0.24 2.43 1.82", "imaginary_wavenumber_cm⁻¹": 844}, "end": {"hydrogen_is": "a hydroxyl", "hydrogen": [{"nearest_O_Å": 0.985, "next_O_Å": 1.86, "between_those_O_Å": 2.82, "nearest_O's_metals": "Ga at 1.94 Å (5 O), Zn at 1.97 Å (4 O), In at 2.56 Å (6 O)", "Bader_charge_e": 0.59}]}, "end_over_the_start_eV": {"r²SCAN": 0.57, "HSE06": 0.54, "DD-PBE0": 0.53, "HISS": 0.51, "HSE06, relaxed": 0.55}, "barrier_eV": {"r²SCAN": 0.78, "HSE06": 0.77, "DD-PBE0": 0.78, "HISS": 0.77, "HSE06, relaxed": 0.78}, "barrier's_range_across_methods": {"eV": 0.01, "percent_of_their_mean": 1}, "zero-point_change_eV": -0.09, "rates": {"100 °C": {"prefactor_THz": 12.0, "log10_of_the_rate_per_second": {"r²SCAN": 2.5, "HSE06": 2.6, "DD-PBE0": 2.6, "HISS": 2.6, "HSE06, relaxed": 2.5}, "range_in_decades": 0.2, "H's_rate_over_D's": 4.2}, "250 °C": {"prefactor_THz": 4.2, "log10_of_the_rate_per_second": {"r²SCAN": 5.1, "HSE06": 5.2, "DD-PBE0": 5.1, "HISS": 5.2, "HSE06, relaxed": 5.1}, "range_in_decades": 0.1, "H's_rate_over_D's": 2.8}, "400 °C": {"prefactor_THz": 2.5, "log10_of_the_rate_per_second": {"r²SCAN": 6.5, "HSE06": 6.6, "DD-PBE0": 6.6, "HISS": 6.6, "HSE06, relaxed": 6.5}, "range_in_decades": 0.1, "H's_rate_over_D's": 2.2}}}]}, {"charge": "−1", "start": {"hydrogen_is": "H on metal", "hydrogen": [{"nearest_O_Å": 2.534, "its_metals": "Zn at 1.65 Å (3 O), Zn at 1.69 Å (3 O)", "Bader_charge_e": -0.45}]}, "search": "22 relaxations at neighbouring places, 12 NEBs and 15 saddles", "ionising": "It can give electrons to the conduction band, as it becomes a hydroxyl. In r²SCAN the lowest such way found has its top 1.53 eV over the start. That is only an upper bound, and has no rate, since the band lies well over its true edge at this k-point.", "hops": [{"hop": "H moves among the metals", "saddles_on_the_way": 1, "H_moves_Å": [2.79], "film's_change": {"furthest_move": "Zn by 0.83 Å", "move_over_0.5_Å": "1 Zn and 2 O", "bonds_broken": "1 Ga–O", "bonds_made": "1 Ga–O and 2 Zn–O"}, "saddle": {"its_unstable_mode_moves_most": "H", "hydrogen": [{"nearest_O_Å": 2.313, "its_metals": "Ga at 1.75 Å (4 O), Ga at 2.12 Å (4 O)", "Bader_charge_e": -0.5}], "atoms_within_3.5_Å_of_the_moving_H_xyz": "H 0.00 0.00 0.00; Ga 1.71 0.03 -0.39; Ga 0.02 -1.99 0.73; O -1.69 -1.58 0.05; O 1.95 0.39 1.41; Zn -0.34 2.25 -0.93; O 1.51 -1.92 -0.46; O 1.22 1.11 -1.90; O -1.50 2.21 0.66; Zn -1.66 -1.46 -1.85; In -2.81 0.59 0.76; O 0.16 -1.72 2.61; O -1.99 0.49 2.73; O -0.12 -1.80 -2.96; Zn 0.90 0.11 3.36; Zn 0.63 0.01 -3.44; O 1.19 3.27 -0.35", "imaginary_wavenumber_cm⁻¹": 184}, "end": {"hydrogen_is": "H on metal", "hydrogen": [{"nearest_O_Å": 2.309, "its_metals": "Ga at 1.60 Å (4 O), Ga at 2.19 Å (4 O)", "Bader_charge_e": -0.43}]}, "end_over_the_start_eV": {"r²SCAN": 0.9, "HSE06": 0.91, "DD-PBE0": 0.95, "HISS": 1.09}, "barrier_eV": {"r²SCAN": 1.05, "HSE06": 1.09, "DD-PBE0": 1.15, "HISS": 1.37, "HSE06, relaxed": 1.1}, "barrier's_range_across_methods": {"eV": 0.32, "percent_of_their_mean": 28}, "repeats": [{"method": "Exact exchange with RPA correlation in our DFT code, on r²SCAN's orbitals, with a screening cutoff of 200 eV and at the same k-point and structures. The program warns of so coarse a mesh, but in one InGaZnO₄ cell a 2×2×2 one moved a level and two barriers by under 0.01 eV (about 1% of a barrier).", "barrier_eV": 1.01}], "zero-point_change_eV": -0.07, "rates": {"100 °C": {"prefactor_THz": 8.6, "log10_of_the_rate_per_second": {"r²SCAN": -1.3, "HSE06": -1.8, "DD-PBE0": -2.6, "HISS": -5.6, "HSE06, relaxed": -2.0}, "range_in_decades": 4.3, "H's_rate_over_D's": 1.2}, "250 °C": {"prefactor_THz": 5.6, "log10_of_the_rate_per_second": {"r²SCAN": 2.6, "HSE06": 2.2, "DD-PBE0": 1.7, "HISS": -0.5, "HSE06, relaxed": 2.1}, "range_in_decades": 3.1, "H's_rate_over_D's": 1.2}, "400 °C": {"prefactor_THz": 4.6, "log10_of_the_rate_per_second": {"r²SCAN": 4.8, "HSE06": 4.5, "DD-PBE0": 4.0, "HISS": 2.4, "HSE06, relaxed": 4.4}, "range_in_decades": 2.4, "H's_rate_over_D's": 1.1}}, "notes": ["At the end, relaxing in HSE06 led to another structure, with a move of 0.5 Å, so that has no value."]}, {"hop": "from H on metal to a hydroxyl", "saddles_on_the_way": 1, "H_moves_Å": [1.58], "film's_change": {"furthest_move": "Zn by 0.77 Å", "move_over_0.5_Å": "1 Zn", "bonds_broken": "1 Zn–O", "bonds_made": "1 Ga–O and 1 Zn–O"}, "saddle": {"its_unstable_mode_moves_most": "H", "hydrogen": [{"nearest_O_Å": 1.28, "next_O_Å": 2.7, "between_those_O_Å": 2.85, "nearest_O's_metals": "Ga at 1.85 Å (4 O), Zn at 2.07 Å (4 O), Ga at 2.27 Å (5 O)", "Bader_charge_e": 0.05}], "atoms_within_3.5_Å_of_the_moving_H_xyz": "H 0.00 0.00 0.00; O 1.23 0.02 -0.36; Zn -0.98 1.31 0.79; Zn -1.52 -1.24 0.08; Zn 0.30 -0.97 -1.91; Ga 1.80 -0.91 1.13; O 0.65 2.32 1.22; O -0.52 -2.59 -1.14; Ga 1.96 2.14 -0.04; O -1.74 2.39 -0.79; O -1.29 -0.35 -2.92; O 1.24 -2.71 1.27; O 1.57 -0.46 2.87; O -1.76 -2.11 1.88; O 1.41 2.36 -1.88; O -1.93 1.43 2.51", "imaginary_wavenumber_cm⁻¹": 1221}, "end": {"hydrogen_is": "a hydroxyl", "hydrogen": [{"nearest_O_Å": 1.003, "next_O_Å": 2.44, "between_those_O_Å": 2.86, "nearest_O's_metals": "Ga at 1.87 Å (4 O), Zn at 2.14 Å (4 O)", "Bader_charge_e": 0.46}], "trapped_electrons": {"of_the_highest_filled_level": "Zn with 3 O has 18% (and gains 0.49 e), Zn with 3 O has 17% (and gains 0.52 e)", "closest_of_those_metals": "Zn–Zn at 2.56 Å, against 3.66 in the perfect film"}}, "end_over_the_start_eV": {"r²SCAN": 0.99, "HSE06": 0.98, "DD-PBE0": 1.03, "HISS": 1.19, "HSE06, relaxed": 0.99}, "barrier_eV": {"r²SCAN": 1.25, "HSE06": 1.32, "DD-PBE0": 1.39, "HISS": 1.6, "HSE06, relaxed": 1.32}, "barrier's_range_across_methods": {"eV": 0.35, "percent_of_their_mean": 25}, "zero-point_change_eV": -0.07, "rates": {"100 °C": {"prefactor_THz": 85.0, "log10_of_the_rate_per_second": {"r²SCAN": -3.0, "HSE06": -3.8, "DD-PBE0": -4.9, "HISS": -7.6, "HSE06, relaxed": -4.0}, "range_in_decades": 4.7, "H's_rate_over_D's": 3.1}, "250 °C": {"prefactor_THz": 32.0, "log10_of_the_rate_per_second": {"r²SCAN": 1.5, "HSE06": 0.8, "DD-PBE0": 0.1, "HISS": -1.9, "HSE06, relaxed": 0.8}, "range_in_decades": 3.3, "H's_rate_over_D's": 2.1}, "400 °C": {"prefactor_THz": 22.0, "log10_of_the_rate_per_second": {"r²SCAN": 4.0, "HSE06": 3.5, "DD-PBE0": 2.9, "HISS": 1.4, "HSE06, relaxed": 3.4}, "range_in_decades": 2.6, "H's_rate_over_D's": 1.8}}}]}], "note_on_the_runs": "A run of rough relaxations has up to four, with the time of all and the steps of the longest.", "run_times": ["rough r²SCAN relaxations of a search, in our DFT code, 11 runs (169 atoms): 180 to 789 s each on 8 vCPUs (AMD EPYC, Intel Xeon).", "rough r²SCAN bands, with their saddles and descents, in our DFT code, 33 runs (169 atoms): 152 to 2,055 s each on 8 vCPUs (AMD EPYC, Intel Xeon).", "r²SCAN saddle search and single point, in our DFT code, 6 runs (169 atoms): 280 to 343 s each on 8 vCPUs (AMD EPYC, Intel Xeon).", "single points in HSE06, DD-PBE0, HISS, with the search for lower states, in our DFT code, 10 runs (169 atoms): 40 to 54 s each on one H200.", "HSE06 saddle search and single point, in our DFT code, 5 runs (169 atoms): 25 to 44 s each on one H200.", "r²SCAN relaxation and single point, in our DFT code, 5 runs (169 atoms): 197 to 324 s each on 8 vCPUs (AMD EPYC).", "HSE06 relaxation and single point, in our DFT code, 3 runs (169 atoms): 21 to 25 s each on one H200.", "the whole cell's rough r²SCAN force constants, by finite differences, in our DFT code, 7 runs (169 atoms): 162 to 240 s each on one H200.", "HSE06 relaxation and single point, in our DFT code, 2 runs (169 atoms): 24 to 33 s each on one H100.", "single point with r²SCAN, then the RPA, in our DFT code, 3 runs (169 atoms): 79 to 88 s each on one H200.", "single point with r²SCAN, then the RPA, in our DFT code (169 atoms): 90 s on one H100.", "the whole cell's rough r²SCAN force constants, by finite differences, in our DFT code (169 atoms): 202 s on one H100.", "single points in r²SCAN, HSE06, DD-PBE0, HISS, with the search for lower states, in our DFT code, 2 runs (169 atoms): 43 to 47 s each on one H100."]}